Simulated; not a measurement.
{"formula": "NaCaMnBr5", "space_group": "C2/c", "property": "effective masses", "method": {"name": "r²SCAN+U+rVV10 without spin–orbit coupling or phonons, as the bare bands' conductivity masses, averaged over each edge's carriers at 300 K", "program": "The DFT code and BoltzTraP2 26.3.1"}, "notes": ["A carrier's mass is the harmonic mean over directions.", "The distance to the next band is the least at one k-point, among the states within 0.1 eV of the edge.", "The moments are held in their order, which a real crystal may have lost at 300 K. Another order, even of nearly the same energy, can halve or double a heavy mass.", "These masses can depend strongly on the U, and with the same U two codes differed by a quarter in one of our tests. Real carriers in such a crystal may hop as small polarons, which are left out.", "The remaining notes are on the crystal's structure and ground state.", "In our tests on five chlorides and bromides, the gap in r²SCAN with a U was up to 1.5 eV too narrow.", "r²SCAN+U+rVV10 can choose the wrong magnetic order, or give one to a crystal that really has none."], "caution": "Some of these results are doubtful; see the notes after them.", "structure": {"cell": {"a": 9.115, "b": 12.092, "c": 10.091, "beta": 113.11}, "sites": [["Na", "4e", 0, 0.3515, 0.25], ["Ca", "4a", 0, 0, 0], ["Mn", "4e", 0, 0.6808, 0.25], ["Br", "4e", 0, 0.1054, 0.25], ["Br", "8f", 0.1506, 0.2011, 0.6429], ["Br", "8f", 0.1698, 0.4451, 0.9496]], "relaxed_in": "r²SCAN+U+rVV10 (U = 1.7 eV on Mn)", "starting_structure": "a calculated one from the Alexandria database"}, "values": {"electron_mass_mₑ": 0.43, "electron_masses_by_direction_mₑ": {"at 18° from [101]": 0.41, "along b": 0.42, "at 11° from [10−1]": 0.48}, "electron_density_of_states_mass_mₑ": 0.41, "effective_density_of_conduction_states_at_300_K_per_cm3": 6.7e+18, "distance_to_the_next_conduction_band_of_its_spin_eV": 0.1, "hole_mass_mₑ": 3.9, "hole_masses_by_direction_mₑ": {"along [101]": 1.6, "at 8° from [10−1]": 16, "along b": 17}, "hole_density_of_states_mass_mₑ": 4.0, "effective_density_of_valence_states_at_300_K_per_cm3": 2e+20, "distance_to_the_next_valence_band_of_its_spin_eV": 0.0}, "ground_state": {"method": "r²SCAN+U+rVV10", "program": "dft", "energy_above_hull_meV_per_atom": 75, "magnetic_order": "antiferromagnetic"}, "notes_on_the_results": {"notes": ["The magnetic cell is twice as large as the crystal's primitive cell. That folds the bands, so the next band can be the same one, brought from another wavevector."], "on_the_method": {"known_error": "We have no test on magnets or on bands as narrow as its holes', whose masses depend strongly on the functional and the U, and whose real carriers often hop as small polarons."}}, "run_times": {"this_property": ["r²SCAN+U+rVV10 single point with band energies, 7 runs (32 atoms, 48 k-points, spin-polarised): from 54 s (bands at 22 k-points) to 5.6 min (bands at 160 k-points) on 16 vCPUs (Intel Xeon), summing to 26 min.", "BoltzTraP2, band interpolation and Boltzmann transport (32 atoms, 42 bands, 190 irreducible k-points): 6 s on 4 vCPUs (AMD EPYC).", "Together these used 6.9 vCPU-hours."]}}